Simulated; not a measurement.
{"subject": "A step of wet etching: the Si–Ge bond of SiH(GeH₃)(OH)–GeH₃, attacked in water by water, helped by H₃PO₄, with 3 further water molecules", "context": "The cluster is a free molecule that stands for one site of SiGe, with no lattice to hold it. The etchant is met in hot phosphoric acid. Clusters and etchants are crossed systematically, so this needn't be a workable etch, and one step's rate isn't a film's etch rate.", "cluster_smiles": "O[SiH:1]([GeH3])[GeH3:2]", "etchant_smiles": "[OH2:3].OP(O)(O)=O", "numbered_atoms": "1 is the centre, 2 leaves it, and 3 or an atom like it attacks. Protons on N, O, S and halogens are free to move, so the names are of the starting forms.", "total_charge": 0, "method": {"search": "A learned potential (OrbMol-v2), with a correction for the solvent that we fitted to DFT, searched at random for the complexes, intermediates and saddles, with protons passing directly or by way of the other molecules. It kept only paths on which the named etchant breaks the named bond, though a water may bind the centre too, and which leave the cluster's other bonds whole. So an attack by another of the molecules, on another bond or on a capping group may be faster. Most of that search ran on a quicker network that we taught to copy the potential, which then refined the lowest. All structures are closed shells, so no path by way of radicals, or of the solid's own electrons and holes, was searched.", "structures_and_vibrations": "B3LYP-D4 in PySCF, in a C-PCM continuum of water with SMD's radii (but at least 2 Å for metals), then converged the lowest candidates, followed each saddle downhill to both its ends by relaxations in short steps, and gave the vibrations, by differences of its forces. Its basis is def2-SVP on H to F, and def2-TZVP on heavier atoms without the main groups' f functions, with diffuse functions on N, chalcogens and halogens. Every structure, vibration and energy here is from DFT or beyond. ", "energies": "Final energies are single points by PySCF, in the def2-TZVPD basis with density fitting, in SMD's continuum of water at 25 °C, with SMD18's radii for Br and I and at least 2 Å for each metal. Elements past Kr have def2's scalar-relativistic core potentials, and there is no other relativity, no spin–orbit coupling and no counterpoise correction. The second continuum is C-PCM, with 1.2 times the van der Waals radii (1.32 Å for H, and at least 2.4 Å for metals) and no surface tensions. The values in a vacuum are on the same structures. There most ions with two or more negative charges don't bind their last electrons, which only the basis holds in. CCSD(T) is a composite estimate of its basis limit in a vacuum, with ωB97M-V's solvation energy added: Hartree–Fock in quadruple zeta, MP2's correlation extrapolated from triple and quadruple zeta (both by PySCF), and Psi4's DLPNO-CCSD(T) less its local MP2 in triple zeta, with its normal cut-offs, but for a tight one on pairs and looser ones on triples. The bases are jun-cc-pV(n+d)Z for H, B to F and Al to Cl, cc-pwCVnZ for the d block, and aug-cc-pwCVnZ less its highest diffuse shell for the heavier p block, with core potentials from Cu on. The d block's outer cores and the heavier p block's d shells are correlated, and other cores are frozen. On 14 small reactions of ours, the local approximation was 0.014 eV (0.6% of their mean size) from canonical CCSD(T) on average, and at most 0.04 eV (3%), and bound every complex a little too weakly.", "charges_and_bond_orders": "Charges, Wiberg's bond orders (both in intrinsic atomic orbitals) and frontier levels are ωB97M-V's in SMD. Atoms are numbered by their lines in that point's own structure, and angles are in degrees.", "free_energies": "A free energy adds to each method's energy the zero-point and thermal terms of a rigid rotor and harmonic oscillator, with Grimme's free-rotor entropy for soft modes, at 1 mol/L. Each state is the lowest arrangement that was found for it, with no symmetry number or entropy of conformers, so values are for one bond. Changes of conformer and of hydrogen bonds, the moves of protons away from an intermediate's centre or within the reactants' and products' complexes, and a metal's uptake of water are all taken to be fast.", "barriers_and_rates": "The barrier is the largest rise in free energy along the path, from the separate reactants, their complex, or any intermediate that is reached before that rise's top. B3LYP-D4, with estimated thermal terms, judges which minima off the path are so reached. But where such a minimum seemed deep enough to raise the barrier, and its way in lay within about 30 kJ/mol of that top, ωB97M-V at 25 °C settles it for all methods. Every method's barrier is along the path that is lowest by ωB97M-V, which needn't be its own lowest. Rates are Eyring's, with no tunnelling or recrossing. The continuum is that of pure water at 25 °C at every temperature, which is a rough stand-in for a hot or concentrated bath, and its own entropy is counted in the energy. Bringing molecules together costs a gas's entropy here, so a barrier from the separate reactants probably grows too fast with temperature, by roughly 15 kJ/mol in 100 K, and these rates give no reliable activation energy."}, "known_errors": "These calculations missed their check against measurements, in every method. On 31 measured rates of molecules in water, ωB97M-V's barriers are 13 kJ/mol (17%) off on average, which is over a hundredfold in rate. It orders 49 of 53 clearly different pairs of molecules' rates rightly, but its differences are about as far off as the measured ones are large. Against 19 etch rates of Si, Ge and their compounds, each taken as one site's barrier, it's 27 kJ/mol (30%) off, and orders only 16 of 21 clear pairs rightly, so it doesn't predict selectivities. Its 22 activation energies are 30 kJ/mol (51%) too low on average. No molecule tested an oxidation, fluoride's attack on Si, or any bond of Si or Ge but Si–O, and nothing tested HfO₂, ZrO₂, a low-k film or any III–V compound but AlN. For bonds of Ge, ωB97M-V rightly makes SiGe slower than Si in TMAH, but with a barrier 40 kJ/mol (46%) too high. That of Ge in H₂O₂ is 57 (83%) too high, which wrongly makes it slower than Si there, though it really etches far faster. Water's own path also runs in such a bath, so a barrier above water's doesn't mean that this etchant slows the step. In our own tests, three new searches in place of the one, with an earlier and less thorough way of following them up, moved 102 barriers by 4 kJ/mol (6%) on average, 13 of them by over 10, and by at most 26. Converging and vibrating the structures again in a triple-zeta basis on every atom moved 21 smaller cases' barriers by 1.2 kJ/mol (1.4%) on average, and by at most 4. The forces leave out the grid's response. Adding it, on a finer grid, moved 34 structures' free energies by 0.3 kJ/mol on average (0.4% of a typical barrier), and by at most 3.", "separate_reactants": {"about": "The zero of every level is the cluster alone at 1 mol/L, and the etchant together with its waters at 1 mol/L, each in the continuum.", "cluster": {"centre": "Si2", "centre's_charge": 0.78, "centre's_neighbours": [{"atoms": "Si2–Ge4", "group": "GeH₃, which leaves", "length_ang": 2.397, "bond_order": 0.95, "charge": 0.18}, {"atoms": "Si2–O1", "group": "OH", "length_ang": 1.675, "bond_order": 0.74, "charge": -0.91, "hydrogen_bonds_accepted": 0, "angle_from_the_leaving_atom": 111}, {"atoms": "Si2–Ge3", "group": "GeH₃", "length_ang": 2.397, "bond_order": 0.95, "charge": 0.18, "angle_from_the_leaving_atom": 110}, {"atoms": "Si2–H6", "group": "H", "length_ang": 1.485, "bond_order": 0.93, "charge": -0.14, "angle_from_the_leaving_atom": 110}], "highest_filled_eV": -9.087, "lowest_empty_eV": 0.9}, "etchant_with_its_waters": {"molecules": "H₃PO₄ + 4 H₂O", "highest_filled_eV": -11.133}}, "mechanism": "direct: no adduct of the new group was found to lie on the path", "lowest_path_found": [{"point": "the reactants' complex", "molecules": "H₃PO₄ + Ge₂SiH₈O + 4 H₂O", "free_energy_at_25_C_kJ_per_mol": {"ωB97M-V": 16.9, "PBE0-D3(BJ)": 9.9, "r²SCAN-D4": 10.3, "LC-ωPBE-D3(BJ)": 14.3, "ωB97M-V in C-PCM": 18.8}, "energy_without_thermal_terms_by_ωB97M-V_kJ_per_mol": -43.5, "centre": "Si2", "centre's_charge": 0.75, "centre's_neighbours": [{"atoms": "Si2–Ge4", "group": "GeH₃, which leaves", "length_ang": 2.394, "bond_order": 0.96, "charge": 0.2}, {"atoms": "Si2–O1", "group": "OH", "length_ang": 1.681, "bond_order": 0.72, "charge": -0.87, "hydrogen_bonds_accepted": 1, "angle_from_the_leaving_atom": 110}, {"atoms": "Si2–Ge3", "group": "GeH₃", "length_ang": 2.397, "bond_order": 0.95, "charge": 0.18, "angle_from_the_leaving_atom": 111}, {"atoms": "Si2–H15", "group": "H", "length_ang": 1.485, "bond_order": 0.93, "charge": -0.14, "angle_from_the_leaving_atom": 111}]}, {"point": "saddle 1", "what": "Between the two ends of its descents, Si2–O5 forms, Si2–Ge4 breaks and H23 moves from O5 to O10.", "unstable_mode_per_cm": "72i", "that_mode_mostly_changes": ["Si2–Ge4"], "free_energy_at_25_C_kJ_per_mol": {"ωB97M-V": 97.2, "PBE0-D3(BJ)": 92.5, "r²SCAN-D4": 90.7, "LC-ωPBE-D3(BJ)": 109.7, "ωB97M-V in C-PCM": 101.6}, "energy_without_thermal_terms_by_ωB97M-V_kJ_per_mol": 34.6, "centre": "Si2", "centre's_charge": 1.11, "centre's_neighbours": [{"atoms": "Si2–Ge4", "group": "GeH₃, which leaves", "length_ang": 3.037, "bond_order": 0.33, "charge": -0.29}, {"atoms": "Si2–O1", "group": "OH", "length_ang": 1.71, "bond_order": 0.64, "charge": -0.83, "hydrogen_bonds_accepted": 2, "angle_from_the_leaving_atom": 83}, {"atoms": "Si2–Ge3", "group": "GeH₃", "length_ang": 2.381, "bond_order": 0.94, "charge": 0.17, "angle_from_the_leaving_atom": 81}, {"atoms": "Si2–O5", "group": "OH", "length_ang": 1.714, "bond_order": 0.63, "charge": -0.86, "hydrogen_bonds_accepted": 1, "angle_from_the_leaving_atom": 174}, {"atoms": "Si2–H15", "group": "H", "length_ang": 1.475, "bond_order": 0.88, "charge": -0.17, "angle_from_the_leaving_atom": 76}], "other_changing_bonds": [{"atoms": "O5–H23", "length_ang": 1.492, "bond_order": 0.2}, {"atoms": "O10–H23", "length_ang": 1.04, "bond_order": 0.63}]}, {"point": "intermediate 1", "what": "an intermediate with the bond broken and a new group on the centre", "molecules": "H₃PO₄ + GeSiH₆O₂ + GeH₃⁻ + H₃O⁺ + 2 H₂O", "free_energy_at_25_C_kJ_per_mol": {"ωB97M-V": 81.6, "PBE0-D3(BJ)": 78.2, "r²SCAN-D4": 72.1, "LC-ωPBE-D3(BJ)": 97.9, "ωB97M-V in C-PCM": 87.1}, "energy_without_thermal_terms_by_ωB97M-V_kJ_per_mol": 20.5, "centre": "Si2", "centre's_charge": 1.22, "centre's_neighbours": [{"atoms": "Si2–Ge4", "group": "GeH₃, which leaves", "length_ang": 4.269, "bond_order": 0, "charge": -0.34}, {"atoms": "Si2–O1", "group": "OH", "length_ang": 1.66, "bond_order": 0.74, "charge": -0.89, "hydrogen_bonds_accepted": 1, "angle_from_the_leaving_atom": 91}, {"atoms": "Si2–Ge3", "group": "GeH₃", "length_ang": 2.381, "bond_order": 0.96, "charge": 0.19, "angle_from_the_leaving_atom": 149}, {"atoms": "Si2–O5", "group": "OH", "length_ang": 1.66, "bond_order": 0.74, "charge": -0.87, "hydrogen_bonds_accepted": 1, "angle_from_the_leaving_atom": 42}, {"atoms": "Si2–H15", "group": "H", "length_ang": 1.484, "bond_order": 0.88, "charge": -0.19, "angle_from_the_leaving_atom": 81}]}, {"point": "saddle 2", "what": "Between the two ends of its descents, H23 moves from O5 to Ge4 and H25 moves from O8 to O5.", "unstable_mode_per_cm": "1271i", "that_mode_mostly_changes": ["O5–H23", "Ge4–H23"], "free_energy_at_25_C_kJ_per_mol": {"ωB97M-V": 83.2, "PBE0-D3(BJ)": 73.5, "r²SCAN-D4": 61.2, "LC-ωPBE-D3(BJ)": 91.7, "ωB97M-V in C-PCM": 87.6}, "energy_without_thermal_terms_by_ωB97M-V_kJ_per_mol": 36.6, "centre": "Si2", "centre's_charge": 1.23, "centre's_neighbours": [{"atoms": "Si2–Ge4", "group": "GeH₃, which leaves", "length_ang": 4.184, "bond_order": 0, "charge": -0.12}, {"atoms": "Si2–O1", "group": "OH", "length_ang": 1.669, "bond_order": 0.72, "charge": -0.89, "hydrogen_bonds_accepted": 1, "angle_from_the_leaving_atom": 94}, {"atoms": "Si2–Ge3", "group": "GeH₃", "length_ang": 2.386, "bond_order": 0.95, "charge": 0.17, "angle_from_the_leaving_atom": 149}, {"atoms": "Si2–O5", "group": "OH", "length_ang": 1.64, "bond_order": 0.8, "charge": -0.91, "hydrogen_bonds_accepted": 1, "angle_from_the_leaving_atom": 39}, {"atoms": "Si2–H15", "group": "H", "length_ang": 1.487, "bond_order": 0.87, "charge": -0.2, "angle_from_the_leaving_atom": 83}], "other_changing_bonds": [{"atoms": "Ge4–H23", "length_ang": 1.866, "bond_order": 0.52}, {"atoms": "O5–H23", "length_ang": 1.226, "bond_order": 0.4}, {"atoms": "O5–H25", "length_ang": 1.365, "bond_order": 0.28}, {"atoms": "O8–H25", "length_ang": 1.087, "bond_order": 0.55}]}, {"point": "the products' complex", "molecules": "H₃PO₄ + GeSiH₆O₂ + GeH₄ + 3 H₂O", "free_energy_at_25_C_kJ_per_mol": {"ωB97M-V": -57.8, "PBE0-D3(BJ)": -44.1, "r²SCAN-D4": -53.9, "LC-ωPBE-D3(BJ)": -52.4, "ωB97M-V in C-PCM": -52.6}, "energy_without_thermal_terms_by_ωB97M-V_kJ_per_mol": -113.6, "centre": "Si2", "centre's_charge": 1.23, "centre's_neighbours": [{"atoms": "Si2–Ge4", "group": "GeH₄, which leaves", "length_ang": 5.879, "bond_order": 0, "charge": 0.39}, {"atoms": "Si2–O1", "group": "OH", "length_ang": 1.661, "bond_order": 0.75, "charge": -0.9, "hydrogen_bonds_accepted": 1}, {"atoms": "Si2–Ge3", "group": "GeH₃", "length_ang": 2.386, "bond_order": 0.94, "charge": 0.17}, {"atoms": "Si2–O12", "group": "OH", "length_ang": 1.664, "bond_order": 0.74, "charge": -0.89, "hydrogen_bonds_accepted": 1}, {"atoms": "Si2–H15", "group": "H", "length_ang": 1.481, "bond_order": 0.89, "charge": -0.17}]}], "barrier": {"at_25_C_kJ_per_mol": {"ωB97M-V": 97.2, "PBE0-D3(BJ)": 92.5, "r²SCAN-D4": 90.7, "LC-ωPBE-D3(BJ)": 109.7, "ωB97M-V in C-PCM": 101.6}, "range_over_the_methods_kJ_per_mol": 19.0, "that_range_as_percent_of_ωB97M-V's_barrier": 20, "by_ωB97M-V_it_runs": "from the separate reactants to saddle 1", "its_parts_by_ωB97M-V_kJ_per_mol": {"energy_in_a_vacuum": 53.9, "the_continuum": -19.2, "zero_point_energy": 3.8, "thermal_enthalpy": -2.9, "minus_T_times_entropy": 61.7}, "the_same_rise_by_the_structures'_B3LYP-D4_kJ_per_mol": 101.2}, "rates": [{"celsius": 25, "barrier_by_ωB97M-V_kJ_per_mol": 97.2, "log10_of_the_rate_per_second_with_1_mol_per_L_of_etchant": {"ωB97M-V": -4.2, "PBE0-D3(BJ)": -3.4, "r²SCAN-D4": -3.1, "LC-ωPBE-D3(BJ)": -6.4, "ωB97M-V in C-PCM": -5.0}, "log10_of_the_dilute_rate_constant_from_the_separate_reactants_by_ωB97M-V_L_per_mol_s": -4.2}, {"celsius": 80, "barrier_by_ωB97M-V_kJ_per_mol": 109.1, "log10_of_the_rate_per_second_with_1_mol_per_L_of_etchant": {"ωB97M-V": -3.3, "PBE0-D3(BJ)": -2.6, "r²SCAN-D4": -2.3, "LC-ωPBE-D3(BJ)": -5.1, "ωB97M-V in C-PCM": -3.9}}, {"celsius": 160, "barrier_by_ωB97M-V_kJ_per_mol": 126.6, "log10_of_the_rate_per_second_with_1_mol_per_L_of_etchant": {"ωB97M-V": -2.3, "PBE0-D3(BJ)": -1.7, "r²SCAN-D4": -1.5, "LC-ωPBE-D3(BJ)": -3.8, "ωB97M-V in C-PCM": -2.8}}], "net_reaction": {"about": "That bond's reaction with the neutral reagent, between separate molecules in the continuum with no explicit water, each at 1 mol/L but for water, which is pure. Against eight measured equilibria, ωB97M-V's net reactions are 28 kJ/mol (109%) too favourable for the four in which HF replaces a borate's OH, and 6 (47%) off on average for the rest.", "smiles": "O + O[SiH]([GeH3])[GeH3] >> O[SiH](O)[GeH3] + [GeH4]", "free_energy_at_25_C_kJ_per_mol": {"ωB97M-V": -95.9, "PBE0-D3(BJ)": -78.6, "r²SCAN-D4": -91.3, "LC-ωPBE-D3(BJ)": -86.8, "CCSD(T)": -90.9, "ωB97M-V in C-PCM": -99.6}, "energy_without_thermal_terms_by_ωB97M-V_kJ_per_mol": -79.5}, "other_saddles_or_held_points": {"about": "These are the structures' own B3LYP-D4 energies, with no thermal terms, above the reactants' complex. None is on the paths above.", "list": [{"between": ["the reactants' complex", "an adduct"], "is_a_saddle": true, "energy_kJ_per_mol": 57.7, "changing_bonds_ang": ["O–Si 1.85", "O–H 1.13", "Si–O 2.21", "O–H 1.29"]}, {"between": ["an adduct", "a side reaction's product"], "is_a_saddle": true, "energy_kJ_per_mol": 62.0, "changing_bonds_ang": ["O–Si 2.26", "O–H 1.18", "O–H 1.54", "O–H 1.24", "O–H 1.03"]}, {"between": ["the reactants' complex", "an adduct"], "is_a_saddle": true, "energy_kJ_per_mol": 70.8, "changing_bonds_ang": ["Si–O 2.01", "O–H 1.36", "O–H 1.09"]}, {"between": ["the reactants' complex", "an adduct"], "is_a_saddle": true, "energy_kJ_per_mol": 87.4, "changing_bonds_ang": ["O–H 1.04", "Si–O 1.94", "O–H 1.25", "O–H 1.47", "O–H 1.17"]}, {"between": ["intermediate 1", "an adduct"], "is_a_saddle": true, "energy_kJ_per_mol": 93.9, "changing_bonds_ang": ["Si–Ge 2.79"]}]}, "starts_in_the_search": 9210, "series": ["Si(GeH₃)–GeH₃, with H or OH on the centre, in which what changes is the number of OH groups on the centre", "SiH(GeH₃)(OH)–GeH₃ with each etchant"], "structures_ang": {"the separate cluster": ["O -0.888 0.195 2.021", "Si 0.234 -0.151 0.826", "Ge 0.859 1.815 -0.393", "Ge -0.575 -1.838 -0.672", "H -1.759 0.521 1.744", "H 1.406 -0.667 1.578", "H 1.937 1.473 -1.443", "H 1.424 2.909 0.540", "H -0.359 2.405 -1.136", "H -1.830 -1.343 -1.421", "H -0.950 -3.135 0.079", "H 0.502 -2.183 -1.724"], "the reactants' complex": ["O 1.470 -1.148 -0.780", "Si 1.904 0.032 -1.896", "Ge 0.786 2.096 -1.408", "Ge 1.401 -0.713 -4.114", "O -2.198 2.463 1.036", "O 1.244 -0.382 1.727", "P -0.233 -0.419 2.279", "O -0.230 0.538 3.508", "O -1.234 -0.096 1.214", "O -0.472 -1.812 2.955", "O -0.344 3.027 2.926", "O -1.074 -1.936 -0.773", "O -0.839 -3.744 1.275", "H -1.647 -1.858 -1.551", "H 3.368 0.207 -1.721", "H -0.733 1.958 -1.636", "H 1.017 2.542 0.051", "H 1.305 3.212 -2.341", "H 1.828 0.350 -5.148", "H -0.117 -0.949 -4.263", "H 2.128 -2.035 -4.444", "H -1.976 2.801 0.154", "H 0.551 -1.523 -0.884", "H 1.361 -0.692 0.775", "H -0.228 1.546 3.293", "H -1.897 1.522 1.026", "H 0.475 3.325 2.500", "H -1.014 2.972 2.194", "H -1.314 -1.201 -0.157", "H -1.652 -4.241 1.454", "H -0.628 -2.591 2.312", "H -1.011 -3.250 0.437"], "saddle 1": ["O 1.297 -0.258 -0.178", "Si 0.736 -0.117 1.431", "Ge -0.465 -1.986 2.288", "Ge 3.082 -1.945 2.043", "O -0.483 1.043 1.099", "O 1.261 1.640 -1.995", "P 0.068 2.657 -1.911", "O 0.575 3.961 -2.637", "O -1.167 2.200 -2.610", "O -0.134 3.042 -0.413", "O -0.396 -1.688 -1.881", "O -3.025 0.200 0.456", "O -2.300 -0.020 -2.052", "H 2.111 -0.789 -0.224", "H 1.595 0.705 2.304", "H -1.982 -1.720 2.493", "H 0.113 -2.419 3.651", "H -0.336 -3.175 1.315", "H 4.553 -1.595 1.537", "H 3.238 -3.528 1.983", "H 3.379 -1.782 3.597", "H -1.396 0.727 0.902", "H -0.281 2.244 0.239", "H 1.284 0.911 -1.296", "H 1.386 4.363 -2.278", "H -1.864 0.881 -2.281", "H 0.260 -1.225 -1.309", "H 0.056 -1.841 -2.726", "H -3.228 -0.625 0.927", "H -3.756 0.807 0.658", "H -2.650 0.053 -1.108", "H -1.533 -0.719 -2.025"], "intermediate 1": ["O -1.423 -1.124 0.844", "Si -1.193 0.127 1.911", "Ge 0.160 -0.735 3.671", "Ge -1.802 2.997 -1.191", "O -0.352 1.376 1.211", "O 4.083 0.976 -0.636", "P 2.605 0.461 -0.437", "O 2.154 1.389 0.728", "O 1.748 0.551 -1.657", "O 2.770 -1.007 0.088", "O -2.274 -0.544 -1.689", "O 0.131 -1.279 -2.335", "O 0.650 -2.532 -0.116", "H -1.858 -0.930 -0.025", "H -2.518 0.648 2.329", "H 1.500 -1.240 3.101", "H 0.453 0.359 4.716", "H -0.542 -1.910 4.380", "H -0.970 3.597 -2.411", "H -2.702 2.037 -2.120", "H -2.888 4.163 -1.149", "H 1.961 -1.611 0.043", "H -0.822 1.945 0.496", "H 4.599 0.509 -1.317", "H 1.148 1.391 0.928", "H 0.320 -1.941 -1.596", "H -2.447 0.416 -1.823", "H -3.005 -1.013 -2.125", "H -0.822 -0.960 -2.167", "H 0.768 -0.495 -2.118", "H -0.122 -2.143 0.373", "H 0.689 -3.479 0.094"], "saddle 2": ["O -1.428 -1.157 0.864", "Si -1.174 0.140 1.883", "Ge 0.163 -0.713 3.666", "Ge -1.705 2.971 -1.151", "O -0.380 1.362 1.131", "O 4.013 1.049 -0.656", "P 2.546 0.488 -0.463", "O 2.029 1.389 0.677", "O 1.722 0.522 -1.713", "O 2.770 -0.979 0.064", "O -2.278 -0.583 -1.697", "O 0.133 -1.338 -2.328", "O 0.656 -2.546 -0.088", "H -1.860 -0.973 -0.006", "H -2.501 0.645 2.323", "H 1.512 -1.231 3.125", "H 0.460 0.389 4.704", "H -0.533 -1.879 4.401", "H -0.776 3.662 -2.219", "H -2.588 2.093 -2.139", "H -2.737 4.133 -0.891", "H 1.974 -1.596 0.041", "H -0.928 2.023 0.256", "H 4.539 0.604 -1.343", "H 0.961 1.371 0.878", "H 0.326 -1.980 -1.571", "H -2.430 0.375 -1.839", "H -3.015 -1.039 -2.135", "H -0.819 -1.020 -2.168", "H 0.768 -0.539 -2.130", "H -0.120 -2.155 0.396", "H 0.700 -3.490 0.131"], "the products' complex": ["O 0.858 -0.906 -2.703", "Si 1.052 -2.161 -1.631", "Ge 3.332 -2.423 -0.979", "Ge -1.759 -0.052 3.081", "O -2.412 -1.588 -0.532", "O -0.686 1.922 -0.627", "P 0.819 1.642 -0.254", "O 1.303 2.917 0.495", "O 0.835 0.510 0.847", "O 1.667 1.325 -1.435", "O -1.654 0.281 -2.432", "O 0.219 -1.836 -0.227", "O -0.019 3.634 2.587", "H 1.236 -0.044 -2.382", "H 0.457 -3.336 -2.309", "H 3.810 -1.180 -0.203", "H 4.238 -2.604 -2.214", "H 3.503 -3.658 -0.070", "H -2.905 -0.368 4.061", "H -2.341 0.547 1.791", "H -0.808 0.964 3.742", "H -2.783 -1.135 0.242", "H -2.351 -0.894 -1.227", "H -0.783 -1.798 -0.282", "H 0.768 3.203 1.318", "H -0.987 -1.340 2.759", "H -0.843 -0.174 -2.756", "H -1.083 1.324 -1.339", "H -0.807 4.153 2.355", "H 0.590 -0.406 0.512", "H -0.367 2.838 3.025", "H -2.100 0.645 -3.212"]}, "run_times": ["search by a learned potential (OrbMol-v2) plus a model of solvation (32 atoms): 979 s on 32 vCPUs (Intel Xeon).", "convergence of saddles, with the descents to their ends, by B3LYP-D4 in C-PCM water, in PySCF, 13 runs (32 atoms): 119 to 3,366 s each on 16 vCPUs (AMD EPYC, Intel Xeon).", "relaxation of the lowest candidates by B3LYP-D4 in C-PCM water, in PySCF, 3 runs (32 atoms): 810 to 1,050 s each on 16 vCPUs (AMD EPYC).", "vibrations by B3LYP-D4 in C-PCM water, in PySCF, 6 runs (32 atoms): 1,064 to 1,503 s each on 32 vCPUs (AMD EPYC).", "def2-TZVPD single points in PySCF, in four functionals in SMD water, and in ωB97M-V also in C-PCM and a vacuum, 9 runs (32 atoms): 924 to 1,515 s each on 8 vCPUs (AMD EPYC, Intel Xeon).", "search by a learned potential (OrbMol-v2) plus a model of solvation, 2 runs (12 to 20 atoms): 19 to 636 s each on 16 vCPUs (AMD EPYC, Intel Xeon).", "relaxation of the lowest candidates by B3LYP-D4 in C-PCM water, in PySCF, 4 runs (3 to 12 atoms): 17 to 92 s each on 4 vCPUs (AMD EPYC).", "vibrations by B3LYP-D4 in C-PCM water, in PySCF, 4 runs (3 to 12 atoms): 7 to 295 s each on 4 vCPUs (AMD EPYC).", "relaxation of the lowest candidates by B3LYP-D4 in C-PCM water, in PySCF (20 atoms): 182 s on 8 vCPUs (AMD EPYC).", "vibrations by B3LYP-D4 in C-PCM water, in PySCF (20 atoms): 343 s on 16 vCPUs (AMD EPYC).", "search by a learned potential (OrbMol-v2) plus a model of solvation, 3 runs (3 to 10 atoms): 10 to 215 s each on 4 vCPUs (AMD EPYC).", "def2-TZVPD single points in PySCF, in four functionals in SMD water, and in ωB97M-V also in C-PCM and a vacuum, 5 runs (3 to 20 atoms): 18 to 464 s each on 4 vCPUs (AMD EPYC, Intel Xeon)."]}